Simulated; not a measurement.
{"subject": "Diffusion of one Mg adatom on Ni(100)", "series": ["Adatoms on Ni(100), in which the adatom changes", "Mg adatoms on metals' fcc (100) faces, in which the substrate's metal changes"], "substrate": "The cell has Ni₈₀ and one adatom, in 10.05 × 10.05 Å at 90°, and is 23.0 Å high. It was cut from the fcc crystal (a = 3.554 Å in RPBE), with close-packed rows along x, and its lowest 32 atoms are held. In RPBE the slab's moments of over 0.3 μB are all parallel. The clean slab was relaxed in each semilocal method, also from one random shake, which found nothing lower by over 0.02 eV. No other reconstruction was tried, whatever the real face does.", "method": {"RPBE": "Plane-wave PAW in the DFT code, with a cutoff of 420 eV (the middle of a smooth one), 3 × 3 k-points centred on Γ, Gaussian smearing of 0.15 eV extrapolated to zero, and a dipole correction. Spin is collinear, with a free moment. Each site and saddle is converged to 0.03 eV/Å on DFT's own forces, and each saddle's DFT curvature along its path is negative or nearly zero, unless a doubt says otherwise. Forces had an SCF tolerance of 1e-6 eV an atom, which is looser than the default. Each energy had the default, and the program's search for lower electronic states. In a magnetic slab that search keeps the order of the slab's moments.", "r²SCAN+rVV10": "Converged in the same way at its own lattice constant (-2.5%), with a cutoff of 510 eV. Its points began at RPBE's, and it had no search of its own for other sites or paths.", "search": "The learned potential PET-OMat-S v1.0.0, corrected to this case's 9 RPBE points, proposed the structures. From 5 unlike places it found 1 site and traced 1 path between sites, and 2 exchanges with one surface atom, of which DFT followed the lowest if it came within about 0.6 eV of the hops. Every energy here is DFT's, but which sites a saddle joins, and the stability of each point in other directions, rest on that corrected potential. An exchange that DFT didn't follow can still end far below the adatom's lowest site.", "left_out": "The energies have no zero-point or thermal part, and no spin–orbit coupling. The cell is neutral, and the surface has no defects but those named."}, "known_errors": ["Against 87 measured barriers on flat faces, mostly of metals, r²SCAN+rVV10's median error is 26% (0.08 eV), more often too high than too low, which misses our mark of 20%. Between cases that share an adatom or a substrate and differ by over 0.1 eV, it has the right order in 169 of 186 pairs, with a mean error of 47% of the mean difference. The measurements have errors too, and those of different laboratories sometimes differ severalfold. On the 67 that all three have, the median errors are 25% in r²SCAN+rVV10, 26% in PBEsol and 19% in RPBE.", "Against 26 measured adsorption energies of metal atoms, nearly all on metals, r²SCAN+rVV10's median error is 26% (0.53 eV; always guessing the measured median gives 15%), and it binds too strongly in 21. That misses our mark of 10%.", "A harder search from other starts, begun on another potential, was made for 24 random cases of this sort. It changed none of 31 barriers by over 0.03 eV, and 2 more had a value in only one of the searches. Rearranged structures are only met by chance, and it met one over 0.1 eV below the usual search's lowest in 1 of those cases. In one its lowest site was 1.6 eV (20%) higher.", "In 15 random cases on flat metals, two more layers with a finer k-mesh and more vacuum changed barriers by a mean of 0.01 eV (2% of their mean size) and at most 0.03 eV, and adsorption energies by a mean of 0.04 eV (1% or less of their mean size) and at most 0.14 eV. In 1 case the larger cell gave no barrier. In one more the two cells' lowest sites were unlike structures, 2.8 eV apart.", "In 11 random cases on flat metals, a wider cell changed barriers by a mean of 0.01 eV (3% of their mean size) and at most 0.07 eV, and adsorption energies by a mean of 0.04 eV (1% of their mean size) and at most 0.11 eV. In one more the two cells' lowest sites were unlike structures, 1.1 eV apart."], "meanings": "An adsorption energy is from the clean slab and the free atom, and is negative where the atom binds. A barrier for hopping is the highest saddle on the lowest route that was found from the adatom's lowest site to a copy of it, less that site's energy. A structure counts as rearranged, and not as a site, if an atom of the slab has left its place, or if the adatom lies over 2 Å below where it would touch the slab from above (by covalent radii).", "energies_eV": {"barrier for hopping, in the easiest direction": {"RPBE": 0.321, "r²SCAN+rVV10": 0.355}, "adsorption energy": {"RPBE": -1.946, "r²SCAN+rVV10": -2.679}}, "rates_per_second": {"about": "At 25, 100, 250 and 400 °C, for crossing one copy of that saddle from the site that its barrier counts from, by transition-state theory with no tunnelling or recrossing. Every method takes RPBE's prefactors, which treat the adatom alone, on a held slab, as a quantum harmonic oscillator. The prefactors haven't been checked against measurements, and an error of 0.1 eV in a barrier changes a rate 49-fold at 25 °C and 5.6-fold at 400 °C.", "hopping, in the easiest direction": {"prefactor": "4.3e12, 4.3e12, 4.3e12, 4.3e12 (from vibrations of 4.1, 4.1 and 7.1 THz at the site, and 3.8 and 7.2 THz across the saddle)", "RPBE": "1.6e7, 2.0e8, 3.5e9, 1.7e10", "r²SCAN+rVV10": "4.3e6, 6.9e7, 1.6e9, 9.4e9"}}, "routes_in_RPBE": {"barrier for hopping, in the easiest direction": "Routes of this height span the whole plane. On the corrected potential one of them has 1 move, of 2.5 Å, and advances by (0.0, 2.5) Å."}, "sites_and_saddles_in_RPBE": {"lowest site": {"place": "a fourfold hollow", "nearest_neighbours_A": "1 Ni at 2.59, 2 Ni at 2.60, 1 Ni at 2.61", "height_over_the_clean_slab's_outermost_atom_A": 1.88, "most_displaced_atom_of_the_slab": "Ni, by 0.02 Å", "adatom's_Bader_charge_e": 1.16, "adatom's_Hirshfeld_moment_muB_along_the_top_layer's": -0.04, "change_in_the_work_function_eV": -0.75, "atoms_around_the_adatom_A": "Mg 0.00 0.00 0.00; Ni 1.25 1.26 -1.89; Ni 1.25 -1.28 -1.88; Ni -1.29 1.26 -1.88; Ni -1.29 -1.28 -1.88; Ni -0.03 -0.01 -3.59"}, "saddle of the hop": {"energy_over_the_lowest_site_eV": 0.321, "place": "a bridge", "nearest_neighbours_A": "2 Ni at 2.47", "height_over_the_clean_slab's_outermost_atom_A": 2.05, "most_displaced_atom_of_the_slab": "Ni, by 0.07 Å", "adatom's_Bader_charge_e": 1.02, "adatom's_Hirshfeld_moment_muB_along_the_top_layer's": 0.02, "change_in_the_work_function_eV": -0.81, "adatom's_rough_share_of_the_motion_along_the_path": 0.96, "atoms_around_the_adatom_A": "Mg 0.00 0.00 0.00; Ni -1.28 0.00 -2.11; Ni 1.29 0.00 -2.11; Ni -1.25 2.49 -2.02; Ni -1.25 -2.49 -2.02; Ni 1.25 2.49 -2.02; Ni 1.25 -2.49 -2.02; Ni 0.00 1.27 -3.79; Ni 0.00 -1.27 -3.79"}}, "clean_surface": {"work_function_eV": {"RPBE": 4.72, "r²SCAN+rVV10": 5.06}, "top_layer's_d_band_centre_from_the_Fermi_level_eV": {"RPBE": {"Ni": -1.35}}, "largest_Hirshfeld_moment_of_an_atom_muB": {"RPBE": 0.75, "r²SCAN+rVV10": 0.79}}, "free_atom": {"moment_muB": {"RPBE": 0.0, "r²SCAN+rVV10": 0.0}}, "run_times": ["r²SCAN+rVV10 relaxation of a bulk metal in the DFT code (1 atoms): 9 s on 8 vCPUs (AMD EPYC).", "r²SCAN+rVV10 relaxation of a clean slab (80 atoms): 512 s on 16 vCPUs (AMD EPYC).", "RPBE relaxation of a bulk metal in the DFT code (1 atoms): 8 s on 8 vCPUs (AMD EPYC).", "RPBE relaxation of a clean slab, 2 runs (80 atoms): 27 to 224 s each on 16 vCPUs (AMD EPYC).", "search for sites and paths on the learned potential PET-OMat-S v1.0.0 (81 atoms): 69 s on 8 vCPUs (Intel Xeon).", "RPBE single points that steer the search in the DFT code, 2 runs (81 atoms): 13 to 18 s each on one H100.", "search for sites and paths on the learned potential PET-OMat-S v1.0.0, corrected to the DFT points so far, 2 runs (81 atoms): 131 to 135 s each on 8 vCPUs (AMD EPYC, Intel Xeon).", "RPBE points that settle a minimum, and its search for lower states, in the DFT code (81 atoms): 61 s on one H100.", "RPBE points that settle a saddle, and its search for lower states, in the DFT code (81 atoms): 37 s on one H100.", "RPBE single point of a clean slab, with the search for lower states, in the DFT code (80 atoms): 217 s on 16 vCPUs (AMD EPYC).", "RPBE states of a free atom in the DFT code (1 atoms): 7 s on 8 vCPUs (AMD EPYC).", "RPBE single points for the adatom's vibrations in the DFT code, 2 runs (81 atoms): 28 to 29 s each on one H100.", "r²SCAN+rVV10 single point of a clean slab, with the search for lower states, in the DFT code (80 atoms): 424 s on 16 vCPUs (AMD EPYC).", "r²SCAN+rVV10 states of a free atom in the DFT code (1 atoms): 47 s on 8 vCPUs (AMD EPYC).", "r²SCAN+rVV10 points that settle a minimum, and its search for lower states, in the DFT code (81 atoms): 64 s on one H100.", "r²SCAN+rVV10 points that settle a saddle, and its search for lower states, in the DFT code (81 atoms): 52 s on one H100."]}